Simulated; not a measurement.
{"series": "CF3CHO* → CF3CO* + H*, on the clean faces of conductors", "what_changes": "the face", "about": "These values are gathered from the members' own records, and the series may have further members that aren't given here. A pair of members is compared in the methods that have both. The methods disagree on it if two put it in opposite orders, each by more than any stated margin, and it's otherwise too close to tell if one is within that margin. Signs are counted likewise. A percentage is null where the mean size is within the margin. Agreement between methods doesn't show that they're right.", "quantities": [{"quantity": "the reaction's energy, in eV", "methods_and_checks": ["Plane-wave PAW DFT. rev-vdW-DF2 made the structures and vibrations, from starts that learned potentials proposed, and r²SCAN+rVV10, optB88-vdW and RPBE are single points on those structures. optB88-vdW is close kin to rev-vdW-DF2, so their agreement shows little, and RPBE has no dispersion, so it binds large fragments too weakly. A star marks what is adsorbed. Each fragment is alone in its cell on a clean face, where a film that grows is crowded and rough. Energies are electronic, with no zero-point energy unless they say so. Against 9 binding energies of H, O and small molecules on Ru, Rh and Ir, derived from measurements, the mean absolute error was 0.33 eV (29% of the mean size) in rev-vdW-DF2, 0.49 (43%) in r²SCAN+rVV10, 0.33 (29%) in optB88-vdW and 0.29 (25%) in RPBE. In rev-vdW-DF2, all of them were too strong. RPBE's error is mostly that of NH₃ and two alkanes, which it binds too weakly or not at all. In rev-vdW-DF2, 7 differences between them of over 0.2 eV (0.61 on average) were 25% off, and 100% had the right sign. So rev-vdW-DF2 missed our pass mark (0.2 eV and 25%, with differences under 50% off and 85% right in sign). Trends between faces are barely tested. No measured case had a halogen, a precursor or a large ligand, or was on Mo or a compound."], "members": [{"member": "Ir(100)", "rev-vdW-DF2": -0.87, "r²SCAN+rVV10": -0.93, "optB88-vdW": -0.85, "RPBE": -0.84}, {"member": "Ir(111)", "rev-vdW-DF2": -0.53, "r²SCAN+rVV10": -0.58, "optB88-vdW": -0.51, "RPBE": -0.7}, {"member": "Ir(211)", "rev-vdW-DF2": -0.56, "r²SCAN+rVV10": -0.65, "optB88-vdW": -0.49, "RPBE": -0.64}, {"member": "Rh(100)", "rev-vdW-DF2": -0.66, "r²SCAN+rVV10": -0.72, "optB88-vdW": -0.63, "RPBE": -0.62}, {"member": "Rh(111)", "rev-vdW-DF2": -0.45, "r²SCAN+rVV10": -0.49, "optB88-vdW": -0.36, "RPBE": -0.43}, {"member": "Rh(211)", "rev-vdW-DF2": -0.33, "r²SCAN+rVV10": -0.44, "optB88-vdW": -0.25, "RPBE": -0.13}, {"member": "Ru(0001)", "rev-vdW-DF2": -0.34, "r²SCAN+rVV10": -0.34, "optB88-vdW": -0.26, "RPBE": -0.34}], "agreement": {"margin": 0.05, "all methods but RPBE": {"on_each_member's_sign": {"agree": 7, "disagree": 0}, "on_each_pair's_order": {"agree": 18, "disagree": 0, "too_close_to_tell": 3}}, "all methods": {"on_each_member's_sign": {"agree": 7, "disagree": 0}, "on_each_pair's_order": {"agree": 16, "disagree": 3, "too_close_to_tell": 2}}, "r²SCAN+rVV10 against rev-vdW-DF2": {"on_each_member's_sign": {"agree": 7, "disagree": 0}, "on_each_pair's_order": {"agree": 18, "disagree": 0, "too_close_to_tell": 3}, "mean_difference": -0.0586, "mean_absolute_difference_as_percent_of_the_mean_size": 11.0, "mean_absolute_difference_in_changes_between_members_as_percent_of_their_mean_size": 18.6}, "optB88-vdW against rev-vdW-DF2": {"on_each_member's_sign": {"agree": 7, "disagree": 0}, "on_each_pair's_order": {"agree": 19, "disagree": 0, "too_close_to_tell": 2}, "mean_difference": 0.0557, "mean_absolute_difference_as_percent_of_the_mean_size": 10.4, "mean_absolute_difference_in_changes_between_members_as_percent_of_their_mean_size": 16.0}, "RPBE against rev-vdW-DF2": {"on_each_member's_sign": {"agree": 7, "disagree": 0}, "on_each_pair's_order": {"agree": 17, "disagree": 1, "too_close_to_tell": 3}, "mean_difference": 0.00571, "mean_absolute_difference_as_percent_of_the_mean_size": 14.4, "mean_absolute_difference_in_changes_between_members_as_percent_of_their_mean_size": 58.2}}}, {"quantity": "the barrier, as the rise from the reactants to the highest of them, the top and the products, in eV", "methods_and_checks": ["Plane-wave PAW DFT. rev-vdW-DF2 made the structures and vibrations, from starts that learned potentials proposed, and r²SCAN+rVV10, optB88-vdW and RPBE are single points on those structures. optB88-vdW is close kin to rev-vdW-DF2, so their agreement shows little, and RPBE has no dispersion, so it binds large fragments too weakly. A star marks what is adsorbed. Each fragment is alone in its cell on a clean face, where a film that grows is crowded and rough. Energies are electronic, with no zero-point energy unless they say so. Against 15 barriers of small molecules on Ru, Rh, Ir and NiAl, derived from measurements (three are those of functionals that match molecular beams, one of them RPBE), the mean absolute error was 0.41 eV (46% of the mean size) in rev-vdW-DF2, 0.50 (55%) in r²SCAN+rVV10, 0.35 (39%) in optB88-vdW and 0.16 (18%) in RPBE. On average rev-vdW-DF2 put the 7 from the gas 0.56 eV (77%) too low, the 5 splittings on the surface 0.29 eV (31%) too low and the 3 recombinations 0.28 eV (22%) too high. In rev-vdW-DF2, 29 differences between them of over 0.2 eV (0.87 on average) were 58% off, and 86% had the right sign. So rev-vdW-DF2 missed our pass mark (0.2 eV and 25%, with differences under 50% off and 85% right in sign). RPBE met it. Trends between faces are barely tested. No measured case had a halogen, a precursor or a large ligand, or was on Mo or a silicide."], "members": [{"member": "Ir(100)", "note": "In DFT a rough band between a minimum of the reactants and one of the products showed no saddle above both, so the top is the highest minimum on it.", "rev-vdW-DF2": 0.0, "r²SCAN+rVV10": 0.0, "optB88-vdW": 0.01, "RPBE": 0.01}, {"member": "Ir(111)", "note": "The saddle's mode hardly changes the reacting C–H distance, so it's mainly another motion, such as a turn, a slide or an approach to the slab.", "rev-vdW-DF2": 0.18, "r²SCAN+rVV10": 0.22, "optB88-vdW": 0.22, "RPBE": 0.09}, {"member": "Ir(211)", "rev-vdW-DF2": 0.26, "r²SCAN+rVV10": 0.2, "optB88-vdW": 0.33, "RPBE": 0.26}, {"member": "Rh(100)", "rev-vdW-DF2": 0.1, "r²SCAN+rVV10": 0.08, "optB88-vdW": 0.14, "RPBE": 0.13}, {"member": "Rh(111)", "rev-vdW-DF2": 0.25, "r²SCAN+rVV10": 0.25, "optB88-vdW": 0.33, "RPBE": 0.24}, {"member": "Rh(211)", "rev-vdW-DF2": 0.29, "r²SCAN+rVV10": 0.27, "optB88-vdW": 0.36, "RPBE": 0.29}, {"member": "Ru(0001)", "rev-vdW-DF2": 0.24, "r²SCAN+rVV10": 0.25, "optB88-vdW": 0.32, "RPBE": 0.21}], "agreement": {"margin": 0.05, "all methods but RPBE": {"on_each_member's_sign": {"agree": 6, "disagree": 0, "too_close_to_tell": 1}, "on_each_pair's_order": {"agree": 11, "disagree": 0, "too_close_to_tell": 10}}, "all methods": {"on_each_member's_sign": {"agree": 6, "disagree": 0, "too_close_to_tell": 1}, "on_each_pair's_order": {"agree": 10, "disagree": 0, "too_close_to_tell": 11}}, "r²SCAN+rVV10 against rev-vdW-DF2": {"on_each_member's_sign": {"agree": 6, "disagree": 0, "too_close_to_tell": 1}, "on_each_pair's_order": {"agree": 11, "disagree": 0, "too_close_to_tell": 10}, "mean_difference": -0.00714, "mean_absolute_difference_as_percent_of_the_mean_size": 11.4, "mean_absolute_difference_in_changes_between_members_as_percent_of_their_mean_size": 30.2}, "optB88-vdW against rev-vdW-DF2": {"on_each_member's_sign": {"agree": 6, "disagree": 0, "too_close_to_tell": 1}, "on_each_pair's_order": {"agree": 15, "disagree": 0, "too_close_to_tell": 6}, "mean_difference": 0.0557, "mean_absolute_difference_as_percent_of_the_mean_size": 29.5, "mean_absolute_difference_in_changes_between_members_as_percent_of_their_mean_size": 25.4}, "RPBE against rev-vdW-DF2": {"on_each_member's_sign": {"agree": 6, "disagree": 0, "too_close_to_tell": 1}, "on_each_pair's_order": {"agree": 14, "disagree": 0, "too_close_to_tell": 7}, "mean_difference": -0.0129, "mean_absolute_difference_as_percent_of_the_mean_size": 12.9, "mean_absolute_difference_in_changes_between_members_as_percent_of_their_mean_size": 35.7}}}]}